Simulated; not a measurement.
{"formula": "Ag2PO3F", "space_group": "C2/c", "property": "effective masses", "method": {"name": "r²SCAN without spin–orbit coupling or phonons, as the bare bands' conductivity masses, averaged over each edge's carriers at 300 K", "program": "The DFT code and BoltzTraP2 26.3.1"}, "notes": ["A carrier's mass is the harmonic mean over directions.", "The distance to the next band is the least at one k-point, among the states within 0.1 eV of the edge.", "Coordinates of k are in the reciprocal axes of the conventional cell.", "The remaining notes are on the crystal's structure and ground state.", "r²SCAN puts Cu's and Ag's filled d levels too high, so such a compound's gap is typically 0.8 to 1.5 eV too narrow, and can close."], "caution": "Some of these results are doubtful; see the notes after them.", "values": {"electron_mass_mₑ": 0.49, "electron_masses_by_direction_mₑ": {"at 15° from a": 0.43, "along b": 0.52, "at 15° from the normal to the ab plane": 0.52}, "electron_density_of_states_mass_mₑ": 0.48, "effective_density_of_conduction_states_at_300_K_per_cm3": 8.4e+18, "conduction_bottom_at": "Γ", "distance_to_the_next_conduction_band_eV": 0.51, "hole_mass_mₑ": 8.0, "hole_masses_by_direction_mₑ": {"at 2° from a": 3.9, "along b": 11, "at 2° from the normal to the ab plane": 35}, "hole_density_of_states_mass_mₑ": 13, "effective_density_of_valence_states_at_300_K_per_cm3": 1.1e+21, "valence_top_at": "Γ", "distance_to_the_next_valence_band_eV": 0.0}, "structure": {"cell": {"a": 9.35, "b": 5.446, "c": 14.825, "beta": 84.83}, "sites": [["Ag", "4a", 0, 0, 0], ["Ag", "4e", 0, 0.0336, 0.25], ["Ag", "8f", 0.1255, 0.4466, 0.6768], ["P", "8f", 0.1947, 0.4506, 0.883], ["O", "8f", 0.0802, 0.2547, 0.8751], ["O", "8f", 0.1539, 0.1491, 0.1146], ["O", "8f", 0.1839, 0.3364, 0.3176], ["F", "8f", 0.1571, 0.4339, 0.4805]], "relaxed_in": "r²SCAN", "starting_structure": "a measured one from the Crystallography Open Database"}, "ground_state": {"method": "r²SCAN", "program": "dft", "energy_above_hull_meV_per_atom": 4, "magnetic_order": "none"}, "notes_on_the_results": {"notes": ["HSE06 puts the valence top at zone-boundary point k = (1, 0, 0), so the holes' masses may differ from these.", "The gap of these bands, 1.39 eV, is well under HSE06's with spin–orbit coupling, 2.64, so their edges may be other states than the real ones, or have other shapes."], "on_the_method": {"known_error": "We have no test on bands as narrow as its holes', whose masses depend strongly on the functional, and whose real carriers often hop as small polarons."}}, "run_times": {"this_property": ["r²SCAN single point with band energies, 5 runs (28 atoms, 24 k-points): from 12 s (bands at 57 k-points) to 53 s (bands at 320 k-points) on 16 vCPUs (AMD EPYC), summing to 2.5 min.", "BoltzTraP2, band interpolation and Boltzmann transport (28 atoms, 7 bands, 512 irreducible k-points): 7 s on 4 vCPUs (Intel Xeon).", "Together these used 41 vCPU-minutes."]}}